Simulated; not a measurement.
{"molecule": "Mo(PMe3)2", "what": "How bis(trimethylphosphine)molybdenum ionises, takes up an electron and breaks into ions, in the gas", "formula": "C6H18MoP2", "ligands": {"PMe3": "trimethylphosphine"}, "about": "Each species is calculated as one molecule in vacuum, in its lowest form found. Molecules are chosen to fill series, and some have never been made.", "series": ["The ions of MoL2 (L neutral), in the gas", "The ions of MoClₙ(PMe3)2, in the gas", "The ions of Mo(CO)₂₋ₙ(PMe3)ₙ, in the gas", "Ions by the loss of L from MoL2 (L neutral), in the gas", "Ions by the loss of PMe3 from MoClₙ(PMe3)2, in the gas"], "method": {"program": "PySCF 2.15.1, with density fitting. Our own code converges most of its orbitals, by direct minimisation, moves the atoms, and does some of its sums in a faster order.", "structures": "Relaxed in ωB97X-D3(BJ) and def2-TZVP (def2-SVP on C and H past 12 atoms), with core potentials beyond Kr, and with diffuse s and p functions for an anion. Differences of its forces gave the harmonic vibrations. Hirshfeld's charges and spins rest on spherical, spin-restricted Hartree–Fock atoms in their ground configurations, with fractional fillings.", "search": "A neutral's shapes, conformers and spins were searched with the learned potential OrbMol-v2, and then with DFT. Each ion was relaxed in its likely spins, first in def2-SVP, from the neutral's structure, from forms that the potential proposed and, with up to 8 atoms, from stretched and bent ones. It's the lowest form that any start reached, even if its bonds changed. Other isomers weren't searched for, and may lie lower. A second search for Mo(PMe3)⁻ started with a neutral ligand pulled off.", "energies": "Differences of single points on those structures, with all electrons and scalar relativity (X2C), in x2c-TZVPPall with diffuse s, p and d functions (on H, x2c-TZVPall with a diffuse s). Each electronic state is the lowest found in ωB97X-D3(BJ), and the other methods start from it. Open shells are unrestricted, and so is a singlet where that was found to lower it. The main method is ωB97M-V, whose VV10 term is added after convergence, and B2GP-PLYP is a double hybrid. Each species has the spin that is lowest in ωB97M-V, unless all three other functionals put another lower. PBE0, and r²SCAN more so, tend to spread a hole or an extra electron too widely, which makes such ions too stable. An anion counts only if it holds its electron, in ωB97M-V and at its own structure, since the energy of one that doesn't depends on the basis.", "shared_terms": "Every method's value includes the same spin–orbit shift, from two-component X2C with Boettger's screening, in a split-valence basis, with 30% exact and 70% non-collinear Slater exchange, whose spin part is scaled where a transition metal's spin would otherwise change. In tests that scaling itself lowered a state by up to 0.14 eV (2% of an ionisation energy), and which states had it isn't recorded. The shift can also miss much of a degenerate level's lowering, which matters most in small radicals of heavy metals. Adiabatic values and thresholds are for 0 K, with the same unscaled zero-point energies. Vertical ones have none. An affinity is positive where the anion lies below the neutral.", "neutrals_whose_search_was_refined_in_PBE0-D3(BJ)_in_dft": ["PMe3"]}, "checks_against_measurements": ["On 24 measured vertical ionisation energies of transition metals' compounds (d⁰ and d¹⁰ halides and oxides, metallocenes and two carbonyls), ωB97M-V is off by a mean of 0.22 eV (2.3%), which passes the limit of 5% that was set beforehand, as do its trends. It had no case like this one, so this counts as unchecked.", "On 23 measured adiabatic ionisation energies of transition metals' compounds (small oxides, carbonyls, Cp compounds and three monofluorides), ωB97M-V is off by a mean of 0.22 eV (2.9%), which passes the limit of 5% that was set beforehand, as do its trends. It had no case like this one, so this counts as unchecked.", "On 36 measured adiabatic electron affinities of transition metals' compounds (mostly oxides and carbonyls, with only two halides), ωB97M-V is off by a mean of 0.20 eV (9.8%), which passes the limit of 12% that was set beforehand, as do its trends. It had no case like this one, so this counts as unchecked.", "On 14 measured vertical detachment energies (two thirds of them of metal halides' closed-shell anions), ωB97M-V is off by a mean of 0.13 eV (2.7%), but that is too few to judge. It gave no value for 1 more. Its mean signed error is -2.0%, and its largest is 0.22 eV. Its differences between related molecules are 17% off, and 5 of the 5 that are clearly not zero have the right sign. The other methods' mean errors are PBE0-D3(BJ) 11.1% on 14, r²SCAN-D4 15.0% on 14, B2GP-PLYP-D3(BJ) 5.4% on 14, CCSD(T) 1.2% on 14.", "On 16 measured thresholds of dissociative ionisation (of halomethanes, three hydrides and three carbonyls), ωB97M-V is off by a mean of 0.25 eV (2.1%), which passes the limit of 3% that was set beforehand, as do its trends. It had no case like this one, so this counts as unchecked.", "Vertical affinities and the other thresholds have no check of their own."], "check_of_the_search": "120 of these molecules, of up to 25 atoms, were drawn at random and calculated again from other starts, with twice the search. Of 63 main-group ones, 59 kept their ionisation energies and adiabatic affinity within 0.05 eV (about 0.5% of an ionisation energy), and in 1 a value changed by over 0.2 eV or only one search found the ion. Of 57 with a transition metal, 54 kept their ionisation energies and adiabatic affinity within 0.05 eV (about 0.5% of an ionisation energy), and in none a value changed by over 0.2 eV or only one search found the ion.", "check_in_a_second_code": "Psi4 1.11 repeated ωB97M-V's single points for 56 small molecules drawn at random, from its own first guess and with no search for the electronic state. Of 99 adiabatic ionisation energies and affinities, 88 agree within 0.02 eV (about 0.2% of an ionisation energy, or 1% of an affinity), and 9 differ by over 0.1 eV. In 8 of those Psi4's total energies are the higher, as they would be if it stopped in a higher state. The median difference is 0.3 meV. ", "doubts": ["Some of these results are doubtful; see the notes after them."], "ionisation": {"vertical_ionisation_energy": {"eV": {"ωB97M-V": 4.11, "PBE0-D3(BJ)": 3.77, "r²SCAN-D4": 3.77, "B2GP-PLYP-D3(BJ)": 4.01}, "agreement": "They agree on its sign, and span 0.34 eV (8% of ωB97M-V's).", "of_which_eV": {"spin–orbit": 0.0}}, "adiabatic_ionisation_energy": {"eV": {"ωB97M-V": 4.03, "PBE0-D3(BJ)": 3.7, "r²SCAN-D4": 3.7, "B2GP-PLYP-D3(BJ)": 3.93}, "agreement": "They agree on its sign, and span 0.33 eV (8% of ωB97M-V's).", "of_which_eV": {"zero-point": 0.02, "spin–orbit": 0.0}}, "the_ion's_relaxation_from_the_neutral's_structure_in_ωB97M-V_eV": -0.1, "the_orbital_that_is_emptied_in_ωB97M-V": {"percent_on": {"Mo 5s": 54, "Mo 4d": 42}, "rms_radius_Å": 2.1, "without_that_electron_it_is_a": "sextet"}}, "attachment": {"adiabatic_electron_affinity": {"eV": {"ωB97M-V": -0.38, "PBE0-D3(BJ)": 0.09, "r²SCAN-D4": 0.28, "B2GP-PLYP-D3(BJ)": -0.11}, "agreement": "They disagree on its sign, and span 0.66 eV (174% of ωB97M-V's).", "of_which_eV": {"zero-point": 0.04, "spin–orbit": 0.0}}, "anion's_vertical_detachment_energy": {"eV": {"ωB97M-V": 0.13, "PBE0-D3(BJ)": 0.24, "r²SCAN-D4": 0.34, "B2GP-PLYP-D3(BJ)": 0.21}, "agreement": "They agree on its sign, and span 0.21 eV (162% of ωB97M-V's).", "of_which_eV": {"spin–orbit": -0.01}}, "the_extra_electron's_orbital_in_the_relaxed_anion_in_ωB97M-V": {"percent_on": {"Mo 5s": 47, "Mo 4d": 12, "P 3p": 8, "P 3s": 6, "beyond the free atoms' filled and partly filled shells": 25}, "rms_radius_Å": 3.0, "without_that_electron_it_is_a": "quintet"}, "notes": ["At the neutral's structure, Mo(PMe3)2⁻ isn't bound in these calculations, so no vertical affinity is given.", "In ωB97M-V the anion lies above the neutral and a free electron, so it's at best metastable."]}, "breaking": {"a_threshold_is": "The least energy that an electron has to bring, for two parts at rest in their lowest forms. An ion can appear later than that, since no barrier or rate of breaking is calculated, and attachment happens only at the molecule's resonances, which aren't calculated either. A negative threshold means that the step gives out energy. To break a bond into neutrals or an ion pair, an electron usually has to excite the molecule first, which can take several eV more than the energy given. Only the breaks that are listed were calculated, and another, such as one within a ligand or the loss of H2 or HX, may need less.", "breaks": [{"parts": [{"species": "Mo(PMe3)", "name": "(trimethylphosphine)molybdenum", "spins": {"Mo(PMe3)": "septet", "Mo(PMe3)⁺": "sextet", "Mo(PMe3)⁻": "sextet"}, "in_ωB97M-V_eV": {"adiabatic ionisation energy": 4.87, "adiabatic electron affinity, to Mo(PMe3)⁻ (as loosely held pieces)": 0.44}, "notes": ["Mo(PMe3)⁻ has 1 stretched or broken Mo–P bond (5.03 Å). Without the long bond, its pieces are Mo (Hirshfeld charge -0.84) and C3H9P (Hirshfeld charge -0.16).", "In the search's def2-SVP, the lowest form with the neutral's bonds is a sextet 0.1 eV higher, which may not be a minimum."]}, {"species": "PMe3", "name": "trimethylphosphine", "spins": {"PMe3": "singlet", "PMe3⁺": "doublet"}, "in_ωB97M-V_eV": {"adiabatic ionisation energy": 7.79}, "notes": ["No form of PMe3⁻ was found that holds its electron and lies less than 1 eV above PMe3, in ωB97X-D3(BJ) and without zero-point energy."]}], "thresholds": [{"bond dissociation energy at 0 K": "Mo(PMe3)2 → Mo(PMe3) + PMe3", "eV": {"ωB97M-V": 1.09, "PBE0-D3(BJ)": 0.87, "r²SCAN-D4": 0.72, "B2GP-PLYP-D3(BJ)": 1.23}, "agreement": "They agree on its sign, and span 0.51 eV (47% of ωB97M-V's).", "of_which_eV": {"zero-point": -0.05, "spin–orbit": 0.0}}, {"dissociative ionisation": "e⁻ + Mo(PMe3)2 → Mo(PMe3)⁺ + PMe3 + 2 e⁻", "eV": {"ωB97M-V": 5.95, "PBE0-D3(BJ)": 5.77, "r²SCAN-D4": 5.71, "B2GP-PLYP-D3(BJ)": 6.04}, "agreement": "They agree on its sign, and span 0.33 eV (6% of ωB97M-V's).", "of_which_eV": {"zero-point": -0.02, "spin–orbit": 0.0}, "dissociation_energy_of_Mo(PMe3)2⁺_into_these_in_ωB97M-V_eV": 1.92}, {"dissociative ionisation": "e⁻ + Mo(PMe3)2 → Mo(PMe3) + PMe3⁺ + 2 e⁻", "eV": {"ωB97M-V": 8.88, "PBE0-D3(BJ)": 8.45, "r²SCAN-D4": 8.23, "B2GP-PLYP-D3(BJ)": 8.91}, "agreement": "They agree on its sign, and span 0.68 eV (8% of ωB97M-V's).", "of_which_eV": {"zero-point": -0.06, "spin–orbit": 0.0}, "dissociation_energy_of_Mo(PMe3)2⁺_into_these_in_ωB97M-V_eV": 4.85}, {"dissociative attachment": "e⁻ + Mo(PMe3)2 → Mo(PMe3)⁻ (as loosely held pieces) + PMe3", "eV": {"ωB97M-V": 0.65, "PBE0-D3(BJ)": 0.77, "r²SCAN-D4": 0.64, "B2GP-PLYP-D3(BJ)": 0.99}, "agreement": "They agree on its sign, and span 0.35 eV (54% of ωB97M-V's).", "of_which_eV": {"zero-point": -0.07, "spin–orbit": 0.0}, "dissociation_energy_of_Mo(PMe3)2⁻_into_these_in_ωB97M-V_eV": 0.27}, {"ion pair": "e⁻ + Mo(PMe3)2 → Mo(PMe3)⁻ (as loosely held pieces) + PMe3⁺ + e⁻", "eV": {"ωB97M-V": 8.44, "PBE0-D3(BJ)": 8.35, "r²SCAN-D4": 8.15, "B2GP-PLYP-D3(BJ)": 8.67}, "agreement": "They agree on its sign, and span 0.52 eV (6% of ωB97M-V's).", "of_which_eV": {"zero-point": -0.08, "spin–orbit": 0.0}}]}], "notes": ["In ωB97M-V the lowest dissociative ionisation here is e⁻ + Mo(PMe3)2 → Mo(PMe3)⁺ + PMe3 + 2 e⁻, at 5.95 eV. It's the lowest in the other methods too."]}, "structures": [{"species": "Mo(PMe3)2", "spin": "quintet", "⟨S²⟩_in_ωB97M-V": 6.05, "spins_relaxed": ["singlet", "triplet", "quintet"], "electronic_energies_of_other_low_spins_over_this_one_eV": {"triplet": {"ωB97M-V": 0.59, "PBE0-D3(BJ)": 0.2, "r²SCAN-D4": 0.03, "B2GP-PLYP-D3(BJ)": 0.17}, "singlet": {"ωB97M-V": 0.83, "PBE0-D3(BJ)": 0.47, "r²SCAN-D4": 0.26, "B2GP-PLYP-D3(BJ)": 0.39, "note": "This is a mixture of spins (⟨S²⟩ is 0.92 in ωB97M-V), so the pure singlet's gap may differ much."}}, "starts_relaxed": {"by the learned potential": 102, "by DFT": 4}, "in_ωB97X-D3(BJ)": {"parts": [{"part": "Mo", "count": 1, "Hirshfeld_charge_e": -0.33, "Hirshfeld_spin": 3.63}, {"part": "PMe3", "count": 2, "distances_Å": {"Mo–P": 2.501}, "Hirshfeld_charge_e": 0.17, "Hirshfeld_spin": 0.18}], "angles_degrees": {"P–Mo–P": [180]}, "zero_point_energy_eV": 6.253, "atoms_Å": "Mo 0.000 0.000 0.000; C 1.203 0.228 3.481; P -0.242 0.575 2.422; C -1.585 -0.276 3.319; C -0.581 2.328 2.801; H 2.072 0.786 3.101; H 1.441 -0.844 3.427; H 1.014 0.511 4.529; H -1.428 -1.362 3.258; H -2.545 -0.046 2.834; H -1.623 0.032 4.376; H -0.675 2.496 3.886; H 0.236 2.948 2.403; H -1.511 2.633 2.300; C -0.699 0.472 -3.590; P 0.237 -0.573 -2.423; C 1.927 -0.491 -3.108; C -0.290 -2.252 -2.907; H -0.540 0.155 -4.633; H -1.770 0.414 -3.348; H -0.383 1.519 -3.472; H 1.943 -0.758 -4.177; H 2.577 -1.179 -2.548; H 2.320 0.527 -2.978; H -1.349 -2.389 -2.643; H -0.156 -2.422 -3.988; H 0.296 -2.991 -2.343"}}, {"species": "Mo(PMe3)2⁺", "spin": "sextet", "⟨S²⟩_in_ωB97M-V": 8.76, "spins_relaxed": ["doublet", "quartet", "sextet"], "electronic_energies_of_other_low_spins_over_this_one_eV": {"quartet": {"ωB97M-V": 0.68, "PBE0-D3(BJ)": 0.71, "r²SCAN-D4": 0.72, "B2GP-PLYP-D3(BJ)": 0.66}}, "starts_relaxed": {"by the learned potential": 60, "by DFT": 7}, "in_ωB97X-D3(BJ)": {"parts": [{"part": "Mo", "count": 1, "Hirshfeld_charge_e": 0.26, "Hirshfeld_spin": 4.64}, {"part": "PMe3", "count": 2, "distances_Å": {"Mo–P": 2.568}, "Hirshfeld_charge_e": 0.37, "Hirshfeld_spin": 0.18}], "angles_degrees": {"P–Mo–P": [180]}, "zero_point_energy_eV": 6.276, "atoms_Å": "Mo 0.000 0.000 0.000; C 1.239 0.304 3.486; P -0.248 0.601 2.485; C -1.553 -0.315 3.357; C -0.650 2.344 2.802; H 2.078 0.898 3.094; H 1.514 -0.759 3.441; H 1.062 0.584 4.536; H -1.349 -1.395 3.308; H -2.526 -0.123 2.882; H -1.603 -0.008 4.413; H -0.741 2.531 3.883; H 0.141 2.990 2.393; H -1.599 2.604 2.312; C -0.706 0.467 -3.613; P 0.248 -0.594 -2.486; C 1.948 -0.490 -3.120; C -0.280 -2.278 -2.919; H -0.553 0.159 -4.658; H -1.777 0.399 -3.373; H -0.389 1.514 -3.498; H 1.980 -0.755 -4.188; H 2.598 -1.179 -2.561; H 2.332 0.532 -2.994; H -1.340 -2.416 -2.660; H -0.146 -2.462 -3.996; H 0.314 -3.012 -2.354"}}, {"species": "Mo(PMe3)2⁻", "spin": "sextet", "⟨S²⟩_in_ωB97M-V": 8.78, "spins_relaxed": ["doublet", "quartet", "sextet"], "electronic_energies_of_other_low_spins_over_this_one_eV": {"quartet": {"ωB97M-V": 0.19, "PBE0-D3(BJ)": 0.15, "r²SCAN-D4": 0.13, "B2GP-PLYP-D3(BJ)": -0.08}, "doublet": {"ωB97M-V": 0.28, "PBE0-D3(BJ)": 0.43, "r²SCAN-D4": 0.34, "B2GP-PLYP-D3(BJ)": 0.58, "note": "This is a mixture of spins (⟨S²⟩ is 0.95 in ωB97M-V), so the pure doublet's gap may differ much."}}, "starts_relaxed": {"by the learned potential": 44, "by DFT": 6}, "in_ωB97X-D3(BJ)": {"parts": [{"part": "Mo", "count": 1, "Hirshfeld_charge_e": -0.56, "Hirshfeld_spin": 4.31}, {"part": "PMe3", "count": 2, "distances_Å": {"Mo–P": 2.363}, "Hirshfeld_charge_e": -0.22, "Hirshfeld_spin": 0.35}], "angles_degrees": {"P–Mo–P": [97]}, "zero_point_energy_eV": 6.214, "atoms_Å": "Mo 0.000 0.000 0.000; C 2.315 1.725 1.934; P 0.532 1.781 1.459; C -0.173 2.012 3.165; C 0.415 3.562 0.956; H 2.940 1.788 1.033; H 2.520 0.763 2.427; H 2.579 2.546 2.623; H -0.043 1.071 3.719; H -1.256 2.191 3.074; H 0.291 2.846 3.725; H 0.777 4.247 1.743; H 0.997 3.723 0.038; H -0.638 3.800 0.736; C -0.142 2.275 -2.652; P 0.921 0.930 -1.969; C 2.555 1.804 -1.964; C 1.195 0.007 -3.561; H 0.291 2.713 -3.568; H -1.131 1.856 -2.890; H -0.277 3.062 -1.897; H 2.811 2.225 -2.952; H 3.338 1.088 -1.669; H 2.536 2.611 -1.219; H 0.249 -0.479 -3.843; H 1.547 0.650 -4.389; H 1.931 -0.792 -3.381"}}], "notes_on_the_results": {"doubts": ["The methods disagree on the spin of Mo(PMe3)2⁻: the quartet is lower in B2GP-PLYP-D3(BJ), by up to 0.08 eV. The relaxed Mo(PMe3)2⁻ is taken as the sextet in every method.", "The quintet of Mo(PMe3) lies too close to its septet to be sure of its spin.", "Mo(PMe3)2⁻ holds its electron so weakly that more diffuse functions might bind it markedly more."]}, "run_times": ["search over shapes, conformers and spins, with the learned potential OrbMol-v2, 2 runs (14 to 27 atoms): 65 to 96 s each on 4 vCPUs (AMD EPYC, Intel Xeon).", "ωB97X-D3(BJ) relaxations of a neutral species, with its vibrations, and its single points in four functionals and with spin–orbit coupling, and its ions at that structure, its Hartree–Fock orbitals and its dipole in small fields, in PySCF (27 atoms): 3,985 s on 16 vCPUs (AMD EPYC).", "search over the ions' shapes, conformers and spins, with the learned potential OrbMol-v2, 3 runs (13 to 27 atoms): 29 to 269 s each on 4 vCPUs (AMD EPYC, Intel Xeon).", "ωB97X-D3(BJ) relaxations of a cation, with its vibrations, and its single points in four functionals and with spin–orbit coupling, in PySCF (27 atoms): 1,741 s on 16 vCPUs (AMD EPYC).", "ωB97X-D3(BJ) relaxations of an anion, with its vibrations, and its single points in four functionals and with spin–orbit coupling, in PySCF, 2 runs (14 to 27 atoms): 523 to 5,400 s each on 16 vCPUs (AMD EPYC, Intel Xeon).", "ωB97X-D3(BJ) relaxations of a neutral species, with its vibrations, and its single points in four functionals and with spin–orbit coupling, and its ions at that structure, its Hartree–Fock orbitals and its dipole in small fields, in PySCF (14 atoms): 972 s on 8 vCPUs (AMD EPYC).", "ωB97X-D3(BJ) relaxations of a cation, with its vibrations, and its single points in four functionals and with spin–orbit coupling, in PySCF (14 atoms): 523 s on 8 vCPUs (AMD EPYC).", "ωB97X-D3(BJ) relaxations of an anion, with its vibrations, and its single points in four functionals and with spin–orbit coupling, in PySCF (14 atoms): 1,112 s on 8 vCPUs (AMD EPYC).", "ωB97X-D3(BJ) relaxations of a neutral species, with its vibrations, and its single points in four functionals and with spin–orbit coupling, and its ions at that structure, its Hartree–Fock orbitals and its dipole in small fields, in PySCF (13 atoms): 248 s on 4 vCPUs (AMD EPYC).", "ωB97X-D3(BJ) relaxations of a cation, with its vibrations, and its single points in four functionals and with spin–orbit coupling, in PySCF (13 atoms): 298 s on 4 vCPUs (AMD EPYC).", "ωB97X-D3(BJ) relaxations of an anion, in PySCF (13 atoms): 48 s on 4 vCPUs (AMD EPYC)."]}